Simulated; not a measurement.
{"material": "amorphous SiO₂/largely crystalline HfO₂ with an oxide layer of 75% B and 25% Sn", "family": "dipole layers between amorphous silica and largely crystalline hafnia", "design": {"dopant": "Sn", "codopant": "B", "share": 75}, "added_cations_1e14_per_cm2": {"B": 5.44, "Sn": 1.81}, "method": "Learned potentials made this structure. NEP89 quenched the two films, and PET-MAD relaxed them, and then, with every mass set to 25 u, melted the middle of the stack at 5000 K, held it at 3200 K for 4.5 ps, cooled it to 1400 K in 9 ps and then to 100 K, and relaxed it. r²SCAN at 500 eV (PAW, Γ point, dipole correction) then relaxed it for up to 12 steps, towards 0.12 eV/Å. Atoms tagged 0 stayed where the potentials put them, and those tagged 2 moved as one body. The undoped stacks' and crystalline oxides' values were calculated beforehand in the DFT code, with the same PAW files. A threshold shift is the vacuum step of a blank, which is the same stack with a layer of HfO₂, less this stack's.", "check_against_measurements": "This method missed its check: for six elements, differences between mean shifts were 0.32 V off, where 0.25 was allowed and predicting no change gives 0.44. That supports a large change's direction, and not its size. The other quantities are unchecked. No measured shift was compared for B. No measured shift was compared for Sn.", "limits": "There is no silicon channel, gate metal or fixed charge, and the layer was put at the interface by hand. The potentials have no explicit long-range electrostatics. PET-MAD's energies favour large dipoles more than r²SCAN's do, so it probably exaggerates differences between layers. The slab's free faces can set its gap. The melt's height is fixed by an assumed volume for each oxide, which the added thickness mostly repeats.", "note": "This is one small glass. Its step scatters from glass to glass by 0.6 to 1.2 V, depending on the layer, so only the mean of many is a prediction. A state's shares are as the DFT code divides it among the atoms, and another division would give other shares.", "zero_of_the_shifts": "The blank only adds HfO₂ to HfO₂, which should shift nothing, yet its vacuum step lies 0.26 ± 0.05 V from that of the stack with no layer, for an unknown cause. So the zero of these shifts is unsure by about that much, and those from the blank were mostly more negative than the measured ones. This layer's mean shift is negative from the blank and positive from the stack with no layer, so the calculation doesn't show which way it moves a threshold.", "threshold_shift_of_all_cells_V": {"mean": -0.013, "standard_error": 0.08, "cells": 111, "mean_from_the_stack_with_no_layer": 0.24}, "r2SCAN": {"vacuum_step_hafnia_less_silica_eV": -2.126, "slab_gap_eV": 1.447, "highest_filled_state_shares": {"Si": 0.0, "O": 0.95, "Hf": 0.03, "Sn": 0.01, "B": 0.01}, "lowest_empty_state_shares": {"Si": 0.0, "O": 0.53, "Hf": 0.02, "Sn": 0.44, "B": 0.01}, "threshold_shift_V": 0.73, "largest_force_left_eV_per_angstrom": 0.631, "dopants": {"B": {"effective_coordination_number": 3.1, "oxygen_bond_angstrom": 1.391, "share_of_its_oxygens_on_Si": 0.06, "share_of_its_oxygens_on_Hf": 0.69}, "Sn": {"effective_coordination_number": 4.73, "oxygen_bond_angstrom": 2.042, "share_of_its_oxygens_on_Si": 0.11, "share_of_its_oxygens_on_Hf": 0.78}}, "Si_O_Si_bridges": 47, "oxygens_on_one_Si": 2, "O_O_bonds": 0}, "structure_from_the_learned_potentials": {"cell_angstrom": [10.5, 10.5, 29.0], "elements": "Si O O Si O O O O O O O O O O Si O O O O Si O Si O Si O O O Si O O Si O Si Si O O O O O Si O O Si Si Si Si Si O O O O O O Si Si O O O Si Si Si Si O O O O O O Si Si O O O O Hf O O Hf Hf O O Hf O O O O O Hf Hf O O Hf Hf O O Hf O O O O O Hf O O O Hf Hf Hf O O Hf O O O Hf O O O O O O O O Hf O Hf Hf Hf Hf O O O O O O O O Hf Hf Hf Hf O O O Sn O B O O O O B B O O O O O Sn O B B O B O", "tags": "100111110011010010000000101011011001100100010100000110010011110011111001221221222221111112221121211121212221121212221122112211212111221212221111111111111111111111111", "positions_angstrom": [[5.51, 5.382, 10.088], [6.033, 1.217, 6.485], [3.886, 8.082, 8.801], [3.367, 4.497, 11.962], [1.362, 1.439, 12.116], [0.443, 6.896, 11.951], [10.308, 0.552, 9.904], [6.975, 4.925, 10.591], [4.447, 2.524, 8.211], [1.002, 2.716, 5.448], [3.448, 3.014, 12.627], [3.935, 0.429, 12.35], [8.086, 0.843, 8.17], [1.328, 7.952, 9.805], [3.244, 1.565, 8.741], [6.092, 9.52, 8.017], [1.786, 4.71, 11.667], [9.304, 9.105, 8.219], [6.905, 5.936, 6.213], [1.547, 9.244, 6.052], [5.449, 5.414, 8.464], [9.769, 4.477, 8.68], [0.288, 3.91, 7.58], [2.596, 6.413, 6.175], [8.598, 8.863, 13.207], [10.462, 9.365, 5.772], [8.188, 9.751, 10.557], [6.982, 0.121, 7.187], [6.243, 8.252, 17.905], [4.288, 4.439, 10.612], [2.14, 1.703, 6.063], [9.502, 4.821, 11.863], [4.322, 7.21, 12.111], [4.805, 9.402, 8.988], [7.857, 9.764, 6.118], [8.92, 3.503, 9.711], [2.895, 7.892, 11.788], [8.753, 5.523, 7.99], [1.642, 5.239, 5.576], [2.963, 1.65, 11.885], [5.622, 3.816, 6.312], [9.032, 7.354, 6.156], [8.516, 5.862, 6.426], [8.167, 10.045, 12.221], [4.952, 2.414, 6.66], [0.198, 0.474, 11.523], [9.152, 8.893, 6.584], [4.192, 6.049, 6.155], [2.104, 0.169, 5.51], [2.278, 7.878, 5.47], [9.487, 4.816, 5.565], [2.982, 1.875, 10.274], [0.793, 9.5, 11.852], [5.515, 5.344, 6.828], [2.284, 7.912, 8.552], [5.231, 9.609, 10.51], [2.138, 6.531, 7.73], [2.01, 1.713, 7.699], [8.963, 10.347, 9.243], [1.357, 8.086, 11.402], [0.376, 5.421, 11.287], [8.25, 4.072, 11.142], [3.814, 0.082, 8.579], [1.738, 9.137, 7.655], [0.236, 5.346, 9.676], [9.324, 0.715, 12.327], [5.217, 6.82, 10.801], [4.232, 4.91, 18.935], [5.207, 9.916, 12.102], [0.465, 4.179, 5.99], [3.65, 2.209, 5.713], [5.058, 8.457, 12.853], [7.286, 10.066, 23.486], [2.038, 3.054, 23.503], [7.698, 8.317, 19.351], [2.038, 10.059, 23.491], [4.481, 6.552, 23.552], [2.101, 8.389, 19.407], [5.91, 3.055, 22.012], [9.725, 3.058, 23.549], [7.285, 3.062, 23.479], [0.665, 10.06, 22.019], [9.727, 6.562, 23.543], [1.665, 5.467, 15.691], [3.615, 1.004, 17.612], [8.593, 3.034, 19.559], [8.686, 1.487, 17.504], [7.048, 1.158, 15.996], [7.829, 5.051, 19.405], [2.038, 6.562, 23.502], [4.482, 3.049, 23.547], [0.667, 3.061, 22.028], [2.271, 4.671, 19.435], [5.912, 3.126, 19.786], [10.051, 4.809, 21.734], [4.827, 9.717, 18.25], [2.074, 8.307, 21.54], [0.819, 10.08, 19.908], [6.115, 9.965, 19.954], [3.463, 2.87, 19.626], [7.322, 8.309, 21.534], [8.598, 5.406, 16.041], [10.049, 8.311, 21.728], [1.381, 6.49, 19.773], [2.077, 4.812, 21.546], [8.58, 8.31, 23.116], [3.33, 1.302, 23.125], [7.424, 1.304, 19.38], [3.379, 10.072, 19.657], [7.324, 4.817, 21.53], [2.268, 1.229, 19.342], [4.481, 10.052, 23.55], [10.374, 3.856, 16.023], [9.727, 10.06, 23.542], [8.577, 1.31, 23.113], [7.321, 1.31, 21.528], [0.84, 1.341, 17.89], [8.786, 6.702, 19.831], [10.05, 1.313, 21.729], [4.794, 1.303, 21.728], [3.858, 7.763, 18.784], [6.247, 6.502, 19.86], [4.799, 4.806, 21.737], [3.33, 8.302, 23.125], [6.941, 5.307, 17.513], [5.277, 6.433, 17.94], [8.577, 4.809, 23.117], [10.057, 10.106, 17.969], [5.912, 10.055, 22.017], [1.517, 4.131, 17.627], [3.842, 9.021, 16.384], [8.662, 10.218, 19.546], [2.074, 1.314, 21.54], [4.798, 8.303, 21.734], [7.733, 7.013, 15.475], [7.287, 6.561, 23.496], [10.15, 9.97, 15.849], [0.668, 6.56, 22.025], [5.916, 6.556, 22.022], [3.333, 4.803, 23.13], [10.086, 3.012, 18.106], [8.932, 8.486, 17.701], [0.88, 3.103, 19.87], [9.331, 4.898, 17.971], [1.921, 10.09, 15.787], [8.016, 4.399, 14.441], [1.159, 6.724, 15.494], [7.23, 9.865, 15.52], [2.141, 7.742, 15.384], [1.373, 9.096, 17.666], [10.313, 6.918, 15.461], [1.026, 4.474, 16.375], [4.51, 1.903, 16.976], [5.082, 1.606, 15.78], [6.24, 0.721, 17.887], [4.174, 6.657, 16.265], [7.812, 2.085, 14.446], [7.712, 3.155, 12.349], [8.77, 8.635, 15.257], [3.961, 5.77, 12.822], [3.464, 7.754, 16.013], [7.872, 3.231, 13.753], [4.848, 3.061, 17.614], [4.689, 3.416, 18.993], [6.631, 0.054, 12.496]]}, "structure_after_r2SCAN": {"cell_angstrom": [10.5, 10.5, 29.0], "elements": "Si O O Si O O O O O O O O O O Si O O O O Si O Si O Si O O O Si O O Si O Si Si O O O O O Si O O Si Si Si Si Si O O O O O O Si Si O O O Si Si Si Si O O O O O O Si Si O O O O Hf O O Hf Hf O O Hf O O O O O Hf Hf O O Hf Hf O O Hf O O O O O Hf O O O Hf Hf Hf O O Hf O O O Hf O O O O O O O O Hf O Hf Hf Hf Hf O O O O O O O O Hf Hf Hf Hf O O O Sn O B O O O O B B O O O O O Sn O B B O B O", "tags": "100111110011010010000000101011011001100100010100000110010011110011111001221221222221111112221121211121212221121212221122112211212111221212221111111111111111111111111", "positions_angstrom": [[5.484, 5.362, 10.08], [6.033, 1.217, 6.485], [3.886, 8.082, 8.801], [3.35, 4.428, 11.942], [1.294, 1.335, 12.166], [0.334, 6.794, 11.956], [10.271, 0.492, 9.959], [6.972, 4.949, 10.566], [4.447, 2.524, 8.211], [1.002, 2.716, 5.448], [3.409, 2.941, 12.604], [3.825, 0.338, 12.301], [8.086, 0.843, 8.17], [1.364, 7.922, 9.845], [3.244, 1.565, 8.741], [6.092, 9.52, 8.017], [1.763, 4.651, 11.669], [9.304, 9.105, 8.219], [6.905, 5.936, 6.213], [1.547, 9.244, 6.052], [5.449, 5.414, 8.464], [9.769, 4.477, 8.68], [0.288, 3.91, 7.58], [2.596, 6.413, 6.175], [8.236, 8.648, 12.915], [10.462, 9.365, 5.772], [8.062, 9.788, 10.456], [6.982, 0.121, 7.187], [5.166, 8.125, 17.263], [4.287, 4.376, 10.604], [2.14, 1.703, 6.063], [9.448, 4.625, 11.855], [4.276, 7.127, 12.152], [4.805, 9.402, 8.988], [7.857, 9.764, 6.118], [8.89, 3.451, 9.615], [2.798, 7.76, 11.945], [8.753, 5.523, 7.99], [1.642, 5.239, 5.576], [2.886, 1.591, 11.864], [5.622, 3.816, 6.312], [9.032, 7.354, 6.156], [8.516, 5.862, 6.426], [8.003, 10.009, 12.083], [4.952, 2.414, 6.66], [0.132, 0.36, 11.564], [9.152, 8.893, 6.584], [4.192, 6.049, 6.155], [2.104, 0.169, 5.51], [2.278, 7.878, 5.47], [9.487, 4.816, 5.565], [2.887, 1.851, 10.267], [0.717, 9.385, 11.924], [5.515, 5.344, 6.828], [2.284, 7.912, 8.552], [5.216, 9.542, 10.509], [2.138, 6.531, 7.73], [2.01, 1.713, 7.699], [8.943, 10.35, 9.208], [1.297, 7.975, 11.44], [0.32, 5.304, 11.316], [8.192, 3.981, 11.014], [3.814, 0.082, 8.579], [1.738, 9.137, 7.655], [0.202, 5.314, 9.711], [9.249, 0.545, 12.387], [5.135, 6.776, 10.816], [3.12, 4.73, 18.213], [5.113, 9.86, 12.072], [0.465, 4.179, 5.99], [3.65, 2.209, 5.713], [4.999, 8.418, 12.848], [6.127, 9.921, 22.871], [0.879, 2.91, 22.888], [6.579, 8.15, 18.767], [0.879, 9.914, 22.876], [3.322, 6.407, 22.937], [1.072, 8.217, 18.856], [4.751, 2.91, 21.397], [8.566, 2.914, 22.934], [6.126, 2.917, 22.864], [-0.494, 9.915, 21.404], [8.568, 6.417, 22.928], [0.572, 5.246, 14.988], [2.317, 0.775, 16.73], [7.474, 2.892, 18.975], [7.619, 1.301, 16.999], [5.99, 1.055, 15.423], [6.684, 4.886, 18.802], [0.879, 6.417, 22.887], [3.322, 2.905, 22.932], [-0.492, 2.916, 21.413], [1.175, 4.524, 18.818], [4.788, 2.966, 19.087], [8.891, 4.665, 21.119], [3.807, 9.57, 17.681], [0.915, 8.162, 20.925], [-0.307, 9.958, 19.302], [4.969, 9.8, 19.325], [2.362, 2.696, 18.97], [6.163, 8.164, 20.92], [7.482, 5.288, 15.469], [8.89, 8.166, 21.113], [0.335, 6.342, 19.13], [0.918, 4.667, 20.932], [7.421, 8.165, 22.502], [2.171, 1.157, 22.51], [6.294, 1.209, 18.796], [2.283, 9.992, 18.987], [6.165, 4.672, 20.916], [1.124, 1.122, 18.809], [3.322, 9.907, 22.935], [9.276, 3.658, 15.443], [8.568, 9.915, 22.928], [7.418, 1.165, 22.499], [6.162, 1.166, 20.913], [-0.205, 1.176, 17.262], [7.65, 6.558, 19.172], [8.89, 1.168, 21.115], [3.635, 1.158, 21.113], [2.781, 7.67, 18.088], [5.102, 6.376, 19.203], [3.64, 4.661, 21.122], [2.171, 8.157, 22.51], [5.802, 5.115, 16.894], [4.181, 6.284, 17.266], [7.418, 4.665, 22.502], [8.936, 10.051, 17.553], [4.752, 9.911, 21.402], [0.416, 4.025, 17.014], [2.653, 8.959, 15.525], [7.504, 10.059, 19.015], [0.915, 1.17, 20.925], [3.638, 8.159, 21.119], [6.674, 6.932, 14.994], [6.128, 6.416, 22.881], [9.437, 10.002, 15.302], [-0.491, 6.416, 21.41], [4.757, 6.411, 21.407], [2.174, 4.658, 22.515], [8.983, 2.898, 17.499], [7.919, 8.438, 17.054], [-0.23, 2.945, 19.237], [8.207, 4.722, 17.397], [0.888, 9.972, 15.648], [7.108, 4.49, 13.719], [0.073, 6.512, 14.895], [6.529, 9.809, 15.047], [0.98, 7.572, 14.776], [0.257, 8.874, 17.163], [9.24, 6.732, 15.048], [-0.072, 4.297, 15.74], [3.345, 1.686, 16.204], [3.994, 1.335, 15.079], [5.104, 0.63, 17.28], [3.096, 6.618, 15.59], [6.964, 2.236, 14.241], [7.562, 2.869, 12.012], [7.936, 8.428, 14.866], [3.964, 5.663, 12.84], [2.3, 7.622, 15.261], [7.226, 3.194, 13.318], [3.654, 2.8, 16.918], [3.561, 3.23, 18.287], [6.509, 0.096, 12.432]]}, "run_times": ["melt and quench of 2 cells with the learned potential PET-MAD, 64 runs (165 atoms): 3,891 to 7,274 s each on 4 vCPUs (AMD EPYC).", "r²SCAN relaxation, 127 runs (165 atoms): 132 to 909 s each on 16 vCPUs (AMD EPYC, Intel Xeon).", "HSE06 single point, 4 runs (165 atoms): 714 to 772 s each on 16 vCPUs (Intel Xeon)."]}